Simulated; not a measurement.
{"series": "exchange with a surface group, as the face changes (reaction: SiH₄(g) + Cl* → SiH₃* + HCl(g); crystal: Si; cover of the other sites: Cl)", "what_changes": "the face", "about": "These values are gathered from the members' own records, and the series may have further members that aren't given here. A pair of members is compared in the methods that have both. The methods disagree on it if two put it in opposite orders, each by more than any stated margin, and it's otherwise too close to tell if one is within that margin. Signs are counted likewise. A percentage is null where the mean size is within the margin. Agreement between methods doesn't show that they're right.", "quantities": [{"quantity": "the barrier from the lowest earlier minimum on the surface to the saddle, in eV", "methods_and_checks": ["Plane-wave PAW DFT on slabs in the DFT code, with no zero-point terms. A learned potential proposed the structures, r²SCAN+rVV10 converged them, and any other method is a single point on those. This sort of step hasn't been checked against measurements. Where 17 of our saddles' energies from the gas were set against experiments, mostly for small molecules on silicon and metals, r²SCAN+rVV10 was off by 0.38 eV on average (70% of their mean size), and too low in 16. On the same structures the error was 0.30 eV (55%) in rev-vdW-DF2, 0.28 eV (51%) in RPBE. RPBE has no dispersion term, so can put a state that dispersion binds, as it does a large adsorbed molecule, far too high. The methods' agreement is therefore also counted without it. A value “on a cluster” is a hybrid's on the slab, corrected to the named method on a cluster that is cut from it, and so isn't independent of that hybrid's."], "members": [{"member": "(001)-2×1 with rebonded SB steps, at a surface Si atom that is rebonded to a step", "r²SCAN+rVV10": 1.86, "CCSD(T) on a cluster": 2.07, "HSE06-D3(BJ)": 1.82, "rev-vdW-DF2": 1.73, "RPBE": 2.17, "ωB97M-V": 2.04}, {"member": "(001)-2×1, at a surface Si atom", "note": "Its own record lists a doubt.", "r²SCAN+rVV10": 1.89, "CCSD(T) on a cluster": 2.06, "HSE06-D3(BJ)": 1.86, "rev-vdW-DF2": 1.78, "RPBE": 2.51, "ωB97M-V": 2.02}, {"member": "(110), at a surface Si atom", "r²SCAN+rVV10": 3.61, "CCSD(T) on a cluster": 3.75, "HSE06-D3(BJ)": 3.53, "rev-vdW-DF2": 3.38, "RPBE": 4.25, "ωB97M-V": 3.77}], "agreement": {"margin": 0.03, "all methods but CCSD(T) on a cluster and RPBE": {"on_each_member's_sign": {"agree": 3, "disagree": 0}, "on_each_pair's_order": {"agree": 2, "disagree": 0, "too_close_to_tell": 1}}, "all methods": {"on_each_member's_sign": {"agree": 3, "disagree": 0}, "on_each_pair's_order": {"agree": 2, "disagree": 0, "too_close_to_tell": 1}}, "HSE06-D3(BJ) against r²SCAN+rVV10": {"on_each_member's_sign": {"agree": 3, "disagree": 0}, "on_each_pair's_order": {"agree": 2, "disagree": 0, "too_close_to_tell": 1}, "mean_difference": -0.05, "mean_absolute_difference_as_percent_of_the_mean_size": 2.0, "mean_absolute_difference_in_changes_between_members_as_percent_of_their_mean_size": 2.9}, "rev-vdW-DF2 against r²SCAN+rVV10": {"on_each_member's_sign": {"agree": 3, "disagree": 0}, "on_each_pair's_order": {"agree": 2, "disagree": 0, "too_close_to_tell": 1}, "mean_difference": -0.157, "mean_absolute_difference_as_percent_of_the_mean_size": 6.4, "mean_absolute_difference_in_changes_between_members_as_percent_of_their_mean_size": 6.9}, "ωB97M-V against r²SCAN+rVV10": {"on_each_member's_sign": {"agree": 3, "disagree": 0}, "on_each_pair's_order": {"agree": 2, "disagree": 0, "too_close_to_tell": 1}, "mean_difference": 0.157, "mean_absolute_difference_as_percent_of_the_mean_size": 6.4, "mean_absolute_difference_in_changes_between_members_as_percent_of_their_mean_size": 2.9}, "CCSD(T) on a cluster against r²SCAN+rVV10": {"on_each_member's_sign": {"agree": 3, "disagree": 0}, "on_each_pair's_order": {"agree": 2, "disagree": 0, "too_close_to_tell": 1}, "mean_difference": 0.173, "mean_absolute_difference_as_percent_of_the_mean_size": 7.1, "mean_absolute_difference_in_changes_between_members_as_percent_of_their_mean_size": 4.0}, "RPBE against r²SCAN+rVV10": {"on_each_member's_sign": {"agree": 3, "disagree": 0}, "on_each_pair's_order": {"agree": 2, "disagree": 0, "too_close_to_tell": 1}, "mean_difference": 0.523, "mean_absolute_difference_as_percent_of_the_mean_size": 21.3, "mean_absolute_difference_in_changes_between_members_as_percent_of_their_mean_size": 18.9}}}, {"quantity": "the largest rise on the whole way from the reactants to the products, any desorption included, in eV", "methods_and_checks": ["Plane-wave PAW DFT on slabs in the DFT code, with no zero-point terms. A learned potential proposed the structures, r²SCAN+rVV10 converged them, and any other method is a single point on those. This sort of step hasn't been checked against measurements. Where 17 of our saddles' energies from the gas were set against experiments, mostly for small molecules on silicon and metals, r²SCAN+rVV10 was off by 0.38 eV on average (70% of their mean size), and too low in 16. On the same structures the error was 0.30 eV (55%) in rev-vdW-DF2, 0.28 eV (51%) in RPBE. RPBE has no dispersion term, so can put a state that dispersion binds, as it does a large adsorbed molecule, far too high. The methods' agreement is therefore also counted without it. A value “on a cluster” is a hybrid's on the slab, corrected to the named method on a cluster that is cut from it, and so isn't independent of that hybrid's."], "members": [{"member": "(001)-2×1 with rebonded SB steps, at a surface Si atom that is rebonded to a step", "r²SCAN+rVV10": 1.86, "CCSD(T) on a cluster": 2.07, "HSE06-D3(BJ)": 1.82, "rev-vdW-DF2": 1.73, "RPBE": 2.42, "ωB97M-V": 2.04}, {"member": "(001)-2×1, at a surface Si atom", "note": "Its own record lists a doubt.", "r²SCAN+rVV10": 1.89, "CCSD(T) on a cluster": 2.06, "HSE06-D3(BJ)": 1.86, "rev-vdW-DF2": 1.78, "RPBE": 2.63, "ωB97M-V": 2.02}, {"member": "(110), at a surface Si atom", "r²SCAN+rVV10": 3.61, "CCSD(T) on a cluster": 3.75, "HSE06-D3(BJ)": 3.53, "rev-vdW-DF2": 3.38, "RPBE": 4.33, "ωB97M-V": 3.77}], "agreement": {"margin": 0.03, "all methods but CCSD(T) on a cluster and RPBE": {"on_each_member's_sign": {"agree": 3, "disagree": 0}, "on_each_pair's_order": {"agree": 2, "disagree": 0, "too_close_to_tell": 1}}, "all methods": {"on_each_member's_sign": {"agree": 3, "disagree": 0}, "on_each_pair's_order": {"agree": 2, "disagree": 0, "too_close_to_tell": 1}}, "HSE06-D3(BJ) against r²SCAN+rVV10": {"on_each_member's_sign": {"agree": 3, "disagree": 0}, "on_each_pair's_order": {"agree": 2, "disagree": 0, "too_close_to_tell": 1}, "mean_difference": -0.05, "mean_absolute_difference_as_percent_of_the_mean_size": 2.0, "mean_absolute_difference_in_changes_between_members_as_percent_of_their_mean_size": 2.9}, "rev-vdW-DF2 against r²SCAN+rVV10": {"on_each_member's_sign": {"agree": 3, "disagree": 0}, "on_each_pair's_order": {"agree": 2, "disagree": 0, "too_close_to_tell": 1}, "mean_difference": -0.157, "mean_absolute_difference_as_percent_of_the_mean_size": 6.4, "mean_absolute_difference_in_changes_between_members_as_percent_of_their_mean_size": 6.9}, "ωB97M-V against r²SCAN+rVV10": {"on_each_member's_sign": {"agree": 3, "disagree": 0}, "on_each_pair's_order": {"agree": 2, "disagree": 0, "too_close_to_tell": 1}, "mean_difference": 0.157, "mean_absolute_difference_as_percent_of_the_mean_size": 6.4, "mean_absolute_difference_in_changes_between_members_as_percent_of_their_mean_size": 2.9}, "CCSD(T) on a cluster against r²SCAN+rVV10": {"on_each_member's_sign": {"agree": 3, "disagree": 0}, "on_each_pair's_order": {"agree": 2, "disagree": 0, "too_close_to_tell": 1}, "mean_difference": 0.173, "mean_absolute_difference_as_percent_of_the_mean_size": 7.1, "mean_absolute_difference_in_changes_between_members_as_percent_of_their_mean_size": 4.0}, "RPBE against r²SCAN+rVV10": {"on_each_member's_sign": {"agree": 3, "disagree": 0}, "on_each_pair's_order": {"agree": 2, "disagree": 0, "too_close_to_tell": 1}, "mean_difference": 0.673, "mean_absolute_difference_as_percent_of_the_mean_size": 27.4, "mean_absolute_difference_in_changes_between_members_as_percent_of_their_mean_size": 10.3}}}, {"quantity": "the saddle's energy from the gas, in eV", "methods_and_checks": ["Plane-wave PAW DFT on slabs in the DFT code, with no zero-point terms. A learned potential proposed the structures, r²SCAN+rVV10 converged them, and any other method is a single point on those. This sort of step hasn't been checked against measurements. Where 17 of our saddles' energies from the gas were set against experiments, mostly for small molecules on silicon and metals, r²SCAN+rVV10 was off by 0.38 eV on average (70% of their mean size), and too low in 16. On the same structures the error was 0.30 eV (55%) in rev-vdW-DF2, 0.28 eV (51%) in RPBE. RPBE has no dispersion term, so can put a state that dispersion binds, as it does a large adsorbed molecule, far too high. The methods' agreement is therefore also counted without it. A value “on a cluster” is a hybrid's on the slab, corrected to the named method on a cluster that is cut from it, and so isn't independent of that hybrid's."], "members": [{"member": "(001)-2×1 with rebonded SB steps, at a surface Si atom that is rebonded to a step", "r²SCAN+rVV10": 1.61, "CCSD(T) on a cluster": 1.76, "HSE06-D3(BJ)": 1.5, "rev-vdW-DF2": 1.5, "RPBE": 2.42, "ωB97M-V": 1.72}, {"member": "(001)-2×1, at a surface Si atom", "note": "Its own record lists a doubt.", "r²SCAN+rVV10": 1.78, "CCSD(T) on a cluster": 1.93, "HSE06-D3(BJ)": 1.7, "rev-vdW-DF2": 1.67, "RPBE": 2.63, "ωB97M-V": 1.88}, {"member": "(110), at a surface Si atom", "r²SCAN+rVV10": 3.45, "CCSD(T) on a cluster": 3.57, "HSE06-D3(BJ)": 3.33, "rev-vdW-DF2": 3.22, "RPBE": 4.33, "ωB97M-V": 3.58}], "agreement": {"margin": 0.03, "all methods but CCSD(T) on a cluster and RPBE": {"on_each_member's_sign": {"agree": 3, "disagree": 0}, "on_each_pair's_order": {"agree": 3, "disagree": 0}}, "all methods": {"on_each_member's_sign": {"agree": 3, "disagree": 0}, "on_each_pair's_order": {"agree": 3, "disagree": 0}}, "HSE06-D3(BJ) against r²SCAN+rVV10": {"on_each_member's_sign": {"agree": 3, "disagree": 0}, "on_each_pair's_order": {"agree": 3, "disagree": 0}, "mean_difference": -0.103, "mean_absolute_difference_as_percent_of_the_mean_size": 4.5, "mean_absolute_difference_in_changes_between_members_as_percent_of_their_mean_size": 2.2}, "rev-vdW-DF2 against r²SCAN+rVV10": {"on_each_member's_sign": {"agree": 3, "disagree": 0}, "on_each_pair's_order": {"agree": 3, "disagree": 0}, "mean_difference": -0.15, "mean_absolute_difference_as_percent_of_the_mean_size": 6.6, "mean_absolute_difference_in_changes_between_members_as_percent_of_their_mean_size": 6.5}, "ωB97M-V against r²SCAN+rVV10": {"on_each_member's_sign": {"agree": 3, "disagree": 0}, "on_each_pair's_order": {"agree": 3, "disagree": 0}, "mean_difference": 0.113, "mean_absolute_difference_as_percent_of_the_mean_size": 5.0, "mean_absolute_difference_in_changes_between_members_as_percent_of_their_mean_size": 1.6}, "CCSD(T) on a cluster against r²SCAN+rVV10": {"on_each_member's_sign": {"agree": 3, "disagree": 0}, "on_each_pair's_order": {"agree": 3, "disagree": 0}, "mean_difference": 0.14, "mean_absolute_difference_as_percent_of_the_mean_size": 6.1, "mean_absolute_difference_in_changes_between_members_as_percent_of_their_mean_size": 1.6}, "RPBE against r²SCAN+rVV10": {"on_each_member's_sign": {"agree": 3, "disagree": 0}, "on_each_pair's_order": {"agree": 3, "disagree": 0}, "mean_difference": 0.847, "mean_absolute_difference_as_percent_of_the_mean_size": 37.1, "mean_absolute_difference_in_changes_between_members_as_percent_of_their_mean_size": 3.8}}}, {"quantity": "the adsorption energy, in eV", "methods_and_checks": ["Plane-wave PAW DFT on slabs in the DFT code, with no zero-point terms. A learned potential proposed the structures, r²SCAN+rVV10 converged them, and any other method is a single point on those. This sort of step hasn't been checked against measurements. Where 17 of our saddles' energies from the gas were set against experiments, mostly for small molecules on silicon and metals, r²SCAN+rVV10 was off by 0.38 eV on average (70% of their mean size), and too low in 16. On the same structures the error was 0.30 eV (55%) in rev-vdW-DF2, 0.28 eV (51%) in RPBE. RPBE has no dispersion term, so can put a state that dispersion binds, as it does a large adsorbed molecule, far too high. The methods' agreement is therefore also counted without it. A value “on a cluster” is a hybrid's on the slab, corrected to the named method on a cluster that is cut from it, and so isn't independent of that hybrid's."], "members": [{"member": "(001)-2×1 with rebonded SB steps, at a surface Si atom that is rebonded to a step", "r²SCAN+rVV10": -0.25, "CCSD(T) on a cluster": -0.31, "HSE06-D3(BJ)": -0.32, "rev-vdW-DF2": -0.23, "RPBE": 0.25, "ωB97M-V": -0.33}, {"member": "(001)-2×1, at a surface Si atom", "note": "Its own record lists a doubt.", "r²SCAN+rVV10": -0.1, "CCSD(T) on a cluster": -0.13, "HSE06-D3(BJ)": -0.16, "rev-vdW-DF2": -0.11, "RPBE": 0.12, "ωB97M-V": -0.13}, {"member": "(110), at a surface Si atom", "r²SCAN+rVV10": -0.15, "CCSD(T) on a cluster": -0.18, "HSE06-D3(BJ)": -0.2, "rev-vdW-DF2": -0.16, "RPBE": 0.08, "ωB97M-V": -0.19}], "agreement": {"margin": 0.03, "all methods but CCSD(T) on a cluster and RPBE": {"on_each_member's_sign": {"agree": 3, "disagree": 0}, "on_each_pair's_order": {"agree": 3, "disagree": 0}}, "all methods": {"on_each_member's_sign": {"agree": 0, "disagree": 3}, "on_each_pair's_order": {"agree": 1, "disagree": 2}}, "HSE06-D3(BJ) against r²SCAN+rVV10": {"on_each_member's_sign": {"agree": 3, "disagree": 0}, "on_each_pair's_order": {"agree": 3, "disagree": 0}, "mean_difference": -0.06, "mean_absolute_difference_as_percent_of_the_mean_size": 36.0, "mean_absolute_difference_in_changes_between_members_as_percent_of_their_mean_size": 13.3}, "rev-vdW-DF2 against r²SCAN+rVV10": {"on_each_member's_sign": {"agree": 3, "disagree": 0}, "on_each_pair's_order": {"agree": 3, "disagree": 0}, "mean_difference": 0.0, "mean_absolute_difference_as_percent_of_the_mean_size": 8.0, "mean_absolute_difference_in_changes_between_members_as_percent_of_their_mean_size": 20.0}, "ωB97M-V against r²SCAN+rVV10": {"on_each_member's_sign": {"agree": 3, "disagree": 0}, "on_each_pair's_order": {"agree": 3, "disagree": 0}, "mean_difference": -0.05, "mean_absolute_difference_as_percent_of_the_mean_size": 30.0, "mean_absolute_difference_in_changes_between_members_as_percent_of_their_mean_size": 33.3}, "CCSD(T) on a cluster against r²SCAN+rVV10": {"on_each_member's_sign": {"agree": 3, "disagree": 0}, "on_each_pair's_order": {"agree": 3, "disagree": 0}, "mean_difference": -0.04, "mean_absolute_difference_as_percent_of_the_mean_size": 24.0, "mean_absolute_difference_in_changes_between_members_as_percent_of_their_mean_size": 20.0}, "RPBE against r²SCAN+rVV10": {"on_each_member's_sign": {"agree": 0, "disagree": 3}, "on_each_pair's_order": {"agree": 1, "disagree": 2}, "mean_difference": 0.317, "mean_absolute_difference_as_percent_of_the_mean_size": 190.0, "mean_absolute_difference_in_changes_between_members_as_percent_of_their_mean_size": 186.7}}}, {"quantity": "the reaction energy, in eV", "methods_and_checks": ["Plane-wave PAW DFT on slabs in the DFT code, with no zero-point terms. A learned potential proposed the structures, r²SCAN+rVV10 converged them, and any other method is a single point on those. This sort of step hasn't been checked against measurements. Where 17 of our saddles' energies from the gas were set against experiments, mostly for small molecules on silicon and metals, r²SCAN+rVV10 was off by 0.38 eV on average (70% of their mean size), and too low in 16. On the same structures the error was 0.30 eV (55%) in rev-vdW-DF2, 0.28 eV (51%) in RPBE. RPBE has no dispersion term, so can put a state that dispersion binds, as it does a large adsorbed molecule, far too high. The methods' agreement is therefore also counted without it. A value “on a cluster” is a hybrid's on the slab, corrected to the named method on a cluster that is cut from it, and so isn't independent of that hybrid's."], "members": [{"member": "(001)-2×1 with rebonded SB steps, at a surface Si atom that is rebonded to a step", "r²SCAN+rVV10": 0.61, "CCSD(T) on a cluster": 0.53, "HSE06-D3(BJ)": 0.46, "rev-vdW-DF2": 0.57, "RPBE": 0.66, "ωB97M-V": 0.61}, {"member": "(001)-2×1, at a surface Si atom", "note": "Its own record lists a doubt.", "r²SCAN+rVV10": 0.61, "CCSD(T) on a cluster": 0.53, "HSE06-D3(BJ)": 0.46, "rev-vdW-DF2": 0.56, "RPBE": 0.68, "ωB97M-V": 0.6}, {"member": "(110), at a surface Si atom", "r²SCAN+rVV10": 0.67, "CCSD(T) on a cluster": 0.55, "HSE06-D3(BJ)": 0.58, "rev-vdW-DF2": 0.59, "RPBE": 0.8, "ωB97M-V": 0.61}], "agreement": {"margin": 0.03, "all methods but CCSD(T) on a cluster and RPBE": {"on_each_member's_sign": {"agree": 3, "disagree": 0}, "on_each_pair's_order": {"agree": 0, "disagree": 0, "too_close_to_tell": 3}}, "all methods": {"on_each_member's_sign": {"agree": 3, "disagree": 0}, "on_each_pair's_order": {"agree": 0, "disagree": 0, "too_close_to_tell": 3}}, "HSE06-D3(BJ) against r²SCAN+rVV10": {"on_each_member's_sign": {"agree": 3, "disagree": 0}, "on_each_pair's_order": {"agree": 2, "disagree": 0, "too_close_to_tell": 1}, "mean_difference": -0.13, "mean_absolute_difference_as_percent_of_the_mean_size": 20.6, "mean_absolute_difference_in_changes_between_members_as_percent_of_their_mean_size": 100.0}, "rev-vdW-DF2 against r²SCAN+rVV10": {"on_each_member's_sign": {"agree": 3, "disagree": 0}, "on_each_pair's_order": {"agree": 0, "disagree": 0, "too_close_to_tell": 3}, "mean_difference": -0.0567, "mean_absolute_difference_as_percent_of_the_mean_size": 9.0, "mean_absolute_difference_in_changes_between_members_as_percent_of_their_mean_size": 66.7}, "ωB97M-V against r²SCAN+rVV10": {"on_each_member's_sign": {"agree": 3, "disagree": 0}, "on_each_pair's_order": {"agree": 0, "disagree": 0, "too_close_to_tell": 3}, "mean_difference": -0.0233, "mean_absolute_difference_as_percent_of_the_mean_size": 3.7, "mean_absolute_difference_in_changes_between_members_as_percent_of_their_mean_size": 100.0}, "CCSD(T) on a cluster against r²SCAN+rVV10": {"on_each_member's_sign": {"agree": 3, "disagree": 0}, "on_each_pair's_order": {"agree": 0, "disagree": 0, "too_close_to_tell": 3}, "mean_difference": -0.0933, "mean_absolute_difference_as_percent_of_the_mean_size": 14.8, "mean_absolute_difference_in_changes_between_members_as_percent_of_their_mean_size": 66.7}, "RPBE against r²SCAN+rVV10": {"on_each_member's_sign": {"agree": 3, "disagree": 0}, "on_each_pair's_order": {"agree": 2, "disagree": 0, "too_close_to_tell": 1}, "mean_difference": 0.0833, "mean_absolute_difference_as_percent_of_the_mean_size": 13.2, "mean_absolute_difference_in_changes_between_members_as_percent_of_their_mean_size": 133.3}}}]}